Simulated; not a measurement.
{"formula": "Y4MgAgAl2", "space_group": "R-3m", "property": "relaxed structure and formation energy", "method": {"name": "r²SCAN", "program": "dft", "known_error": "On alloys and other crystals with few anions or none in our tests, it missed measured formation enthalpies by 0.05 eV per atom and volumes by 1.5% on average. Its competing phases and elements may have used one too. Put on one zero, their energies agreed within 0.13 meV per atom in nine of ten, but about one magnetic run in fifty ended in another state."}, "notes": ["A learned potential took the relaxation's first steps, and DFT finished it. No distortion of lower symmetry was looked for, except any that an order of spins or orbitals brings, so the crystal may be unstable against one.", "The hull is built from a list of measured and predicted phases of these elements, in the same method. Most of those were relaxed by a learned potential and then loosely by DFT, which in a few left the potential's cell as it was.", "In our tests the cohesive energies of 22 transition metals missed by 0.4 eV per atom on average, and a compound carries its elements' errors in proportion.", "The states at the Fermi level are averaged over about 0.1 eV.", "A label such as Y1 counts that element's sites, in the structure's order.", "The formation energy is relative to hcp Y (ferromagnetic in r²SCAN, unlike the real metal; the moments lower that metal by about 40 meV per Y atom), hcp Mg, fcc Ag and fcc Al.", "Our list of phases has no other structure of this formula, so none was compared."], "values": {"formation_energy_eV_per_atom": -0.358, "energy_above_hull_meV_per_atom": 3, "cohesive_energy_eV_per_atom": 3.89, "band_gap_eV": 0.0, "states_at_fermi_level_per_eV_per_atom": 0.73, "unenhanced_sommerfeld_coefficient_mJ_per_K2_per_mol_of_atoms": 1.72, "density_g_per_cm3": 4.58, "volume_Å3_per_atom": 24.55, "magnetic_order": "none", "dimensions_of_bonding": 3, "is_polar": false, "nearest_neighbours_Å": {"Y–Ag": 3.07, "Y–Al": 3.1, "Y–Mg": 3.21}, "neighbours": {"Y1": "3 Ag at 3.14 Å, 4 Al (1 at 3.19 and 3 at 3.24 Å), 1 Mg at 3.27 Å and 6 Y (3 at 3.56 and 3 at 3.65 Å)", "Y2": "1 Ag at 3.07 Å, 4 Al (3 at 3.10 and 1 at 3.17 Å), 3 Mg at 3.21 Å and 3 Y at 3.65 Å", "Mg": "8 Y (6 at 3.21 and 2 at 3.27 Å)", "Ag": "8 Y (2 at 3.07 and 6 at 3.14 Å) [cube]", "Al": "8 Y at 3.10 to 3.24 Å"}, "shortest_distances_of_other_pairs_Å": {"Mg–Al": 3.6, "Ag–Al": 3.73}, "lowest_mixture_of_other_formulas": [{"formula": "Y3Al2", "space_group": "I4/mcm", "share_of_atoms": 0.375, "formation_energy_eV_per_atom": -0.4, "structure_is_by_analogy": true}, {"formula": "Y3Mg3AgAl2", "space_group": "P-62m", "share_of_atoms": 0.225, "formation_energy_eV_per_atom": -0.369, "structure_is_from": "OQMD"}, {"formula": "Y2MgAl", "space_group": "Fm-3m", "share_of_atoms": 0.2, "formation_energy_eV_per_atom": -0.319, "structure_is_from": "the Materials Project"}, {"formula": "YAg", "space_group": "Pm-3m", "share_of_atoms": 0.2, "formation_energy_eV_per_atom": -0.323, "structure_is_from": "the Materials Project"}], "energy_above_that_mixture_meV_per_atom": 3}, "structure": {"cell": {"a": 5.174, "c": 25.41}, "sites": [["Y", "6c", 0, 0, 0.1287], ["Y", "6c", 0, 0, 0.3791], ["Mg", "3a", 0, 0, 0], ["Ag", "3b", 0, 0, 0.5], ["Al", "6c", 0, 0, 0.2544]], "relaxed_in": "r²SCAN", "before_relaxation": {"source": "a calculated one from the Alexandria database", "space_group": "R-3m", "cell": {"a": 5.182, "c": 25.451}, "sites": [["Y", "6c", 0, 0, 0.1279], ["Y", "6c", 0, 0, 0.3783], ["Mg", "3a", 0, 0, 0], ["Ag", "3b", 0, 0, 0.5], ["Al", "6c", 0, 0, 0.2539]]}}, "notes_on_the_results": {"notes": ["No lower state came from starting with parallel or opposed spins."]}, "run_times": {"relaxation_and_ground_state": ["The learned potential PET-MAD, first guess at the structure, which DFT may not use (8 atoms): 10 s on 4 vCPUs (AMD EPYC).", "r²SCAN single point, 9 runs (8 atoms): from 8 s (196 k-points, light settings) to 19 s (196 k-points, spin-polarised, light settings) on 4 vCPUs (AMD EPYC), summing to 2.0 min.", "r²SCAN single point, 2 runs (16 atoms, 98 k-points, spin-polarised, light settings): 9 to 10 s each on 16 vCPUs (AMD EPYC).", "r²SCAN relaxation (8 atoms, 196 k-points, 4 steps): 12 s on 4 vCPUs (AMD EPYC).", "r²SCAN single point with band energies (8 atoms, 256 k-points, bands at 150 k-points): 9 s on 16 vCPUs (AMD EPYC).", "Together these used 17 vCPU-minutes."]}}